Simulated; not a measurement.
{"formula": "KCeSiS4", "space_group": "P2_1/m", "property": "magnetic ordering temperature, exchange couplings and magnons", "method": {"name": "r²SCAN+rVV10 fit to collinear orders' energies, with a classical Monte Carlo", "program": "The DFT code and UppASD 6.0.2", "known_error": "Our tests had too few crystals with such spins to give its error."}, "notes": ["These values belong to the calculated collinear order, which may well not be the real one, and another order would have others.", "The couplings are from the energies of collinear orders, with the relaxed crystal held. 15 runs were made, in cells of up to 28 atoms. The k-meshes have 32 to 60 points.", "The Curie–Weiss temperature is much rougher than an ordering temperature, and can have the wrong sign where couplings compete.", "With the same couplings, quantum spins S would have mean-field and Curie–Weiss temperatures (S + 1)/S times as large as these classical ones.", "The remaining notes are on the crystal's structure and ground state.", "r²SCAN leaves the 4f electron of trivalent Ce at the Fermi level, which can make an insulator a metal. A partly filled 4f shell has several states in r²SCAN, and a calculation can end in one that is up to 0.1 eV per atom above the lowest.", "r²SCAN+rVV10 can choose the wrong magnetic order, or give one to a crystal that really has none."], "caution": "Some of these results are doubtful; see the notes after them.", "values": {"curie_temperature_K": null}, "structure": {"cell": {"a": 6.53, "b": 6.539, "c": 8.581, "beta": 107.59}, "sites": [["K", "2e", 0.2251, 0.25, 0.4336], ["Ce", "2e", 0.2651, 0.25, 0.9468], ["Si", "2e", 0.7112, 0.25, 0.8116], ["S", "2e", 0.8952, 0.25, 0.064], ["S", "2e", 0.9071, 0.25, 0.6575], ["S", "4f", 0.501, 0.0029, 0.2288]], "relaxed_in": "r²SCAN+rVV10", "starting_structure": "a measured one from the Crystallography Open Database"}, "ground_state": {"method": "r²SCAN+rVV10", "program": "dft", "energy_above_hull_meV_per_atom": 0, "magnetic_order": "ferromagnetic", "kind_of_order_is_decided_in_this_method": false}, "notes_on_the_results": {"notes": ["Because of the f moments of Ce, none of the figures below is given as a value.", "They are fitted to E = −Σ J e·e over pairs of unit vectors, so a positive J favours parallel spins. There are 6 couplings, out to 8.6 Å, which take in those of longer bonds. Of the couplings, 2 are too small to tell from none, and taken as none. The fit misses the energies by 0.00 meV per spin, where those energies span 3.1 meV per spin. The spins are Ce 1.0 μB, by the orders' net moments. Spin–orbit coupling is left out, and the functional describes the f moments of Ce badly, so what follows may be far from the truth. One of the orders lies 2.0 meV per spin below the calculated order.", "The chief couplings in meV, each with the first atom's number of such neighbours: Ce–Ce +0.54 (2 at 4.39 Å), +0.02 (2 at 5.04 Å), −1.26 (2 at 6.53 Å), −0.02 (2 at 6.53 Å).", "All of one atom's couplings add up to: Ce −1.44 meV.", "Cooled in UppASD, the model ends in a spiral or canted state, 2.0 meV per spin below this order. In that state the Ce–Ce pairs at 4.39 Å that are parallel in this order have a mean cosine of +0.12, and the Ce–Ce pairs at 6.53 Å that are parallel in this order have a mean cosine of −0.98.", "In a classical Monte Carlo (UppASD) the cooled state orders at 1.1 K, against 9.9 K in mean field. That state isn't the collinear order that was calculated. Its couplings of over a twentieth of the strongest join the spins only into chains. The Monte Carlo's figure then rests on what little holds the order together, and on the shape of the sample that was simulated, so it isn't given as a value. Whether and where the real crystal orders would also depend on quantum fluctuations and on the anisotropy, which is left out. The Curie–Weiss temperature is −5.6 K.", "The remaining notes are on the crystal's structure and ground state.", "The magnetic order is undecided, since the lowest states are too close to rank with confidence.", "Beside the open 4f shell of trivalent Ce, the gap in r²SCAN+rVV10 usually opens at the 4f levels, and one of this size was typically a third of HSE06's in our tests."]}, "run_times": {"this_property": ["r²SCAN+rVV10 single point, 15 runs (spin-polarised): from 42 s (14 atoms, 60 k-points) to 6.3 min (28 atoms, 36 k-points) on 16 vCPUs (AMD EPYC), summing to 28 min.", "UppASD, classical Heisenberg Monte Carlo temperature scan with the model's ground state (2 spins and 8 couplings per cell, supercells of some thousands of spins): 40 s on 16 vCPUs (AMD EPYC).", "Together these used 7.6 vCPU-hours."]}}